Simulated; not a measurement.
{"formula": "GdTbO2Br2", "space_group": "P4mm", "property": "band gap", "method": {"name": "HSE06, without phonons or spin–orbit coupling", "program": "our DFT code", "known_error": "In our tests on crystals other than halides to which it gave 4 to 6 eV, HSE06 missed 14 measured band gaps by 0.4 eV on average, nearly always too narrow, and 28 edges of absorption by as much, either way."}, "notes": ["Whether the gap is direct is judged in the zone of the magnetic cell, which is twice as large as the crystal's primitive cell and folds its bands.", "Real 4f levels can lie within the gap, and absorb light below it.", "HSE06 with spin–orbit coupling isn't set up here for magnets.", "The remaining notes are on the crystal's structure and ground state.", "Tb is calculated as trivalent, with its 4f electrons held in the core, so their moment and levels are left out. Its PAW file is pslibrary's, regenerated with an added f projector that was set by agreement with VASP.", "r²SCAN+rVV10 can choose the wrong magnetic order, or give one to a crystal that really has none."], "values": {"band_gap_eV": 5.57, "gap_type": "direct", "least_direct_gap_eV": 5.57, "band_gap_with_spin_orbit_eV": null}, "structure": {"cell": {"a": 3.862, "c": 8.137}, "sites": [["Gd", "1a", 0, 0, 0], ["Tb", "1b", 0.5, 0.5, 0.2831], ["O", "2c", 0.5, 0, 0.1439], ["Br", "1a", 0, 0, 0.4805], ["Br", "1b", 0.5, 0.5, 0.8033]], "relaxed_in": "r²SCAN+rVV10", "starting_structure": "a calculated one from the Open Quantum Materials Database"}, "ground_state": {"method": "r²SCAN+rVV10", "program": "our DFT code", "energy_above_hull_meV_per_atom": 1, "band_gap_eV": 4.46, "magnetic_order_without_the_4f_moments_of_Tb": "antiferromagnetic"}, "notes_on_the_results": {"notes": ["The remaining notes are on the crystal's structure and ground state.", "Tb's filled 4f level can really lie above the anions' bands, and narrow the gap greatly. Tb₂O₃'s measured optical gap is 3.8 eV (quoted by Gillen et al., arXiv:1208.0503), while in our test HSE06 gave 5.1 with Tb's 4f shell frozen."]}, "run_times": {"this_property": ["Our DFT code, HSE06 single point (12 atoms, 32 k-points, spin-polarised): 63 s on 16 vCPUs (Intel Xeon)."]}}